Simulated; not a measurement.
{"formula": "CsZnUTe3", "space_group": "Cmcm", "property": "electric field gradients and quadrupole couplings", "method": {"name": "r²SCAN+rVV10", "program": "dft", "known_error": "In our tests on 74 crystals, none a known magnet or with a U, 83 quadrupole couplings lay typically 10% from the measured ones, but small ones can be far off, and in four salts with nearly degenerate d orbitals Fe's Mössbauer splittings were mostly 1.6 to 3 times too large."}, "notes": ["The gradients are for atoms at rest. Vzz is the tensor's principal value of largest size. A coupling is the size of eQVzz/h, for the isotope's tabulated quadrupole moment Q (Stone, IAEA, INDC(NDS)-0833, 2021). A site's number counts its element's sites in the structure's order.", "Spin–orbit coupling is left out, which can move the gradients at and beside U and Te. In our tests it moved some heavy elements' by next to nothing, and Bi's in Bi₂Se₃ by over half.", "The gradients are those of the magnetic state, whose order, uneven filling of the orbitals or slight distortion can give a site a gradient or an asymmetry that the structure's symmetry forbids. Where it makes a site's atoms differ, the largest is given. An NQR line leaves out the hyperfine field of that order, which would split it.", "The remaining notes are on the crystal's structure and ground state.", "A partly filled 5f shell has several states in r²SCAN, and a calculation can end in one that is up to 0.1 eV per atom above the lowest, with another gap and another ranking of the magnetic orders.", "The ground state's moments on uranium are the spins alone, without the orbital moments that spin–orbit coupling brings. The real moments on uranium, and their order, may be quite different, or they may vanish.", "The ground state's two gaps alone don't show whether spin–orbit coupling has inverted the bands.", "With spin–orbit coupling a gap in r²SCAN+rVV10 is usually too narrow, unless the bands are inverted, so it needn't be nearer the real one than the gap without.", "r²SCAN+rVV10 can choose the wrong magnetic order, or give one to a crystal that really has none."], "caution": "Some of these results are doubtful; see the notes after them.", "values": {"sites": {"Cs": {"Vzz_1e21_V_per_m2": 2.42, "asymmetry": 0.65, "isotope": "133Cs", "quadrupole_coupling_size_MHz": 0.201, "highest_NQR_line_MHz": 0.041}, "Zn": {"Vzz_1e21_V_per_m2": -3.2, "asymmetry": 0.36, "Vzz_axis": "along c", "isotope": "67Zn", "quadrupole_coupling_size_MHz": 9.44, "highest_NQR_line_MHz": 2.77}, "U": {"Vzz_1e21_V_per_m2": null}, "Te1": {"Vzz_1e21_V_per_m2": 20.4, "asymmetry": 0.8}, "Te2": {"Vzz_1e21_V_per_m2": 27.4, "asymmetry": 0.07}}}, "structure": {"cell": {"a": 4.474, "b": 16.673, "c": 11.96}, "sites": [["Cs", "4c", 0, 0.2579, 0.25], ["Zn", "4c", 0, 0.5413, 0.25], ["U", "4a", 0, 0, 0], ["Te", "4c", 0, 0.9427, 0.25], ["Te", "8f", 0, 0.3734, 0.5639]], "relaxed_in": "r²SCAN+rVV10", "starting_structure": "a calculated one from the Open Quantum Materials Database"}, "ground_state": {"method": "r²SCAN+rVV10", "program": "dft", "energy_above_hull_meV_per_atom": 0, "magnetic_order": "ferromagnetic", "kind_of_order_is_decided_in_this_method": false}, "notes_on_the_results": {"notes": ["In 10²¹ V/m², Vzz comes out as +8.74 (asymmetry 0.56) at U. That isn't given as a value, since the f shell may be partly filled, and this calculation can't be relied on for which of its orbitals are filled.", "Where the asymmetry is near 1, Vzz's sign and axis say little.", "The remaining notes are on the crystal's structure and ground state.", "The magnetic order is undecided, since the lowest states are too close to rank with confidence.", "In r²SCAN+rVV10, a gap as narrow as this crystal's is often half the real one, or less."]}, "run_times": {"this_property": ["r²SCAN+rVV10 single point with electric field gradients (12 atoms, 120 k-points, spin-polarised): 2.4 min on 16 vCPUs (Intel Xeon)."]}}